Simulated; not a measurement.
{"formula": "Sr(NH2)2", "space_group": "I4_1/amd", "property": "Seebeck coefficient against doping and temperature", "of": {"carriers": "holes"}, "method": {"name": "Boltzmann equation at a constant relaxation time, on r²SCAN's bands with spin–orbit coupling", "program": "The DFT code and BoltzTraP2 26.3.1", "known_error": "In our only tests with gaps over 1 eV in r²SCAN, on three oxides and TiCoSb, whose gaps reach 2.2 eV, it fell short of all 14 measured coefficients, typically by a third."}, "notes": ["BoltzTraP2 interpolated the bands from 195 k-points that symmetry leaves distinct, and misses further points near the edges by about 1 meV.", "Each mass is that of one parabolic band with as many holes and the same conductivity or Seebeck coefficient.", "The values without an axis are for grains of all orientations side by side.", "While one sign of carrier conducts, the coefficient depends on how the relaxation time changes with energy, and not on its length. The second set of values has scattering in proportion to the density of states, which in doped crystals missed measurements by more, nearly always falling short, and sometimes had the wrong sign.", "Doping only moves the Fermi level in the static crystal's bands, which is crude at 10²¹ per cm³. Phonon drag and polarons are left out, and whether the crystal can be so doped or so heated isn't calculated.", "The remaining notes are on the crystal's structure and ground state.", "The gap in r²SCAN is typically 20 to 30% too narrow, by our tests."], "caution": "Some of these results are doubtful; see the notes after them.", "structure": {"origin_choice": 2, "cell": {"a": 5.454, "c": 11.074}, "sites": [["Sr", "4a", 0, 0.75, 0.125], ["N", "8e", 0, 0.25, 0.1113], ["H", "16h", 0, 0.1028, 0.5815]], "relaxed_in": "r²SCAN", "starting_structure": "a measured one, of the deuterated compound, from the Crystallography Open Database"}, "values": {"net_doping_per_cm3": [1e+18, 1e+19, 1e+20, 1e+21], "seebeck_coefficient_microvolt_per_K": {"300 K": [718, 520, 325, 149], "600 K": [792, 594, 396, 200], "900 K": [821, 623, 424, 225]}, "seebeck_coefficient_with_scattering_by_density_of_states_microvolt_per_K": {"300 K": [648, 450, 259, 118], "600 K": [773, 575, 379, 199], "900 K": [816, 618, 420, 225]}, "seebeck_coefficient_by_axis_microvolt_per_K": {"a": {"300 K": [722, 524, 328, 152], "600 K": [795, 597, 399, 202], "900 K": [823, 625, 426, 227]}, "c": {"300 K": [674, 476, 279, 93], "600 K": [731, 533, 334, 135], "900 K": [760, 562, 364, 163]}}, "conductivity_over_relaxation_time_1e18_per_ohm_m_s": {"300 K": [0.019, 0.19, 1.9, 18], "600 K": [0.018, 0.18, 1.8, 17], "900 K": [0.016, 0.16, 1.6, 16]}, "conductivity_over_relaxation_time_by_axis_1e18_per_ohm_m_s": {"a": {"300 K": [0.027, 0.27, 2.7, 26], "600 K": [0.025, 0.25, 2.5, 24], "900 K": [0.023, 0.23, 2.3, 23]}, "c": {"300 K": [0.0043, 0.043, 0.41, 3.0], "600 K": [0.0025, 0.025, 0.24, 2.0], "900 K": [0.0017, 0.017, 0.17, 1.4]}}, "fermi_level_below_the_valence_band_top_eV": {"300 K": [-0.15, -0.09, -0.02, 0.05], "600 K": [-0.35, -0.23, -0.11, 0.02], "900 K": [-0.58, -0.4, -0.22, -0.02]}, "conductivity_mass_in_electron_masses": {"300 K": [1.4, 1.4, 1.5, 1.5], "600 K": [1.6, 1.6, 1.6, 1.7], "900 K": [1.7, 1.7, 1.8, 1.8]}, "seebeck_mass_in_electron_masses": {"300 K": [5.7, 5.7, 5.8, 6.0], "600 K": [5.1, 5.1, 5.0, 4.8], "900 K": [4.2, 4.2, 4.2, 4.0]}, "highest_power_factor_over_relaxation_time_1e10_W_per_m_K2_s": {"300 K": 41, "600 K": 68, "900 K": 79}, "doping_at_that_power_factor_per_cm3": {"300 K": 1e+21, "600 K": 1e+21, "900 K": 1e+21}, "seebeck_coefficient_at_that_power_factor_microvolt_per_K": {"300 K": 149, "600 K": 200, "900 K": 225}, "gap_of_these_bands_eV": 2.79}, "ground_state": {"method": "r²SCAN", "program": "dft", "energy_above_hull_meV_per_atom": 0, "magnetic_order": "none"}, "notes_on_the_results": {"notes": ["The bands have a gap of 2.79 eV, against a gap of 2.79 eV without spin–orbit coupling.", "Within 0.3 eV of their top, the valence bands have maxima at the zone-boundary point k = (0, 0, 1) (one valley, shared by 2 bands). Here k is in the reciprocal axes of the conventional cell. Valleys with a barrier of under 15 meV between them count as one.", "The highest power factor is sought among the dopings of 10¹⁷ to 10²¹ per cm³ that give the coefficient the carriers' own sign, and leave the Fermi level within 0.5 eV of the gap. At 300, 600 and 900 K it is still rising at one of those limits."]}, "run_times": {"this_property": ["r²SCAN+SOC single point with band energies, 3 runs (14 atoms, 75 k-points): from 8 s (bands at 30 k-points) to 11 s (bands at 91 k-points) on 16 vCPUs (AMD EPYC), summing to 30 s.", "BoltzTraP2, band interpolation and Boltzmann transport (14 atoms, 5 bands, 195 irreducible k-points): 5 s on 4 vCPUs (Intel Xeon).", "BoltzTraP2, band interpolation and search for valleys (14 atoms, 5 bands, 195 irreducible k-points): 4 s on 4 vCPUs (Intel Xeon).", "Together these used 8.6 vCPU-minutes."]}}